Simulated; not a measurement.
{"formula": "Y2NiTiO6", "space_group": "P2_1/c", "property": "infrared spectrum", "method": {"name": "r²SCAN+U (U = 2.4 eV on Ni and 1.4 eV on Ti), from the harmonic vibrations at Γ and the Born charges, with those charges from Berry phases, and with the electronic permittivity in HSE06", "program": "dft", "known_error": "In our tests of r²SCAN on 200 measured infrared and Raman lines of 41 crystals, half of the frequencies were within 1.6% and nine in ten within 7%, soft ones worst, but no intensity was compared with a measurement; none of those tests was on a magnet."}, "notes": ["In our tests HSE06's electronic permittivity was 5% below the measured one in MnO, and 7 to 25% below PBEsol+U's in four oxides.", "By symmetry, the optical modes are 12Ag + 12Bg, seen in Raman spectra alone; and 17Au + 16Bu, seen in infrared spectra alone.", "Only a few kinds of bond are examined in naming a mode's motion, so it may also stretch others.", "The lines are at their harmonic, transverse frequencies. Stability away from Γ wasn't calculated. Intensities are areas, averaged over directions and for a mole of the formula as it's written. A relative one has the largest as 100, and is null where symmetry forbids the line. Brackets give the direction of the field that is absorbed. Only the main shares of the kinetic energy are given.", "The remaining notes are on the crystal's structure and ground state.", "In our tests on oxides of divalent Mn or Ni, the gap in r²SCAN with a U was mostly too narrow, by up to 1.8 eV.", "r²SCAN+U can choose the wrong magnetic order, or give one to a crystal that really has none."], "values": {"infrared_active_lines": 33, "strongest_line_cm-1": 373, "its_intensity_km_per_mol": 1553, "total_intensity_km_per_mol": 10865, "highest_polar_longitudinal_frequency_cm-1": 716, "lines": [{"frequency_cm-1": 97, "symmetry": "Au (∥ b)", "relative_intensity": 0, "raman_active": false, "kinetic_energy": "Y 64%, O 19%"}, {"frequency_cm-1": 123, "symmetry": "Au (∥ b)", "relative_intensity": 0, "raman_active": false, "kinetic_energy": "Y 76%"}, {"frequency_cm-1": 137, "symmetry": "Bu (⊥ b)", "relative_intensity": 2, "raman_active": false, "kinetic_energy": "Y 70%, Ti 21%"}, {"frequency_cm-1": 140, "symmetry": "Bg", "relative_intensity": null, "raman_active": true, "kinetic_energy": "Y 88%"}, {"frequency_cm-1": 148, "symmetry": "Ag", "relative_intensity": null, "raman_active": true, "kinetic_energy": "Y 92%"}, {"frequency_cm-1": 160, "symmetry": "Ag", "relative_intensity": null, "raman_active": true, "kinetic_energy": "Y 91%"}, {"frequency_cm-1": 167, "symmetry": "Bu (⊥ b)", "relative_intensity": 25, "raman_active": false, "kinetic_energy": "O 47%, Ni 27%"}, {"frequency_cm-1": 174, "symmetry": "Ag", "relative_intensity": null, "raman_active": true, "kinetic_energy": "Y 74%, O 26%"}, {"frequency_cm-1": 174, "symmetry": "Au (∥ b)", "relative_intensity": 0, "raman_active": false, "kinetic_energy": "Ni 44%, O 23%, Y 22%"}, {"frequency_cm-1": 179, "symmetry": "Bg", "relative_intensity": null, "raman_active": true, "kinetic_energy": "Y 72%, O 28%"}, {"frequency_cm-1": 180, "symmetry": "Bu (⊥ b)", "relative_intensity": 16, "raman_active": false, "kinetic_energy": "Ni 49%, Y 31%"}, {"frequency_cm-1": 194, "symmetry": "Bu (⊥ b)", "relative_intensity": 31, "raman_active": false, "kinetic_energy": "Y 43%, Ni 28%, O 25%"}, {"frequency_cm-1": 202, "symmetry": "Au (∥ b)", "relative_intensity": 0, "raman_active": false, "kinetic_energy": "Ni 76%"}, {"frequency_cm-1": 216, "symmetry": "Bg", "relative_intensity": null, "raman_active": true, "kinetic_energy": "Y 92%"}, {"frequency_cm-1": 217, "symmetry": "Au (∥ b)", "relative_intensity": 7, "raman_active": false, "kinetic_energy": "Ni 45%, Y 37%"}, {"frequency_cm-1": 239, "symmetry": "Au (∥ b)", "relative_intensity": 17, "raman_active": false, "kinetic_energy": "O 56%, Ni 30%"}, {"frequency_cm-1": 252, "symmetry": "Au (∥ b)", "relative_intensity": 22, "raman_active": false, "kinetic_energy": "O 57%, Ti 27%"}, {"frequency_cm-1": 261, "symmetry": "Bu (⊥ b)", "relative_intensity": 56, "raman_active": false, "kinetic_energy": "Ni 49%, O 44%"}, {"frequency_cm-1": 263, "symmetry": "Bg", "relative_intensity": null, "raman_active": true, "kinetic_energy": "O 78%, Y 22%"}, {"frequency_cm-1": 267, "symmetry": "Bu (⊥ b)", "relative_intensity": 29, "raman_active": false, "kinetic_energy": "Ni 63%, O 30%"}, {"frequency_cm-1": 275, "symmetry": "Ag", "relative_intensity": null, "raman_active": true, "kinetic_energy": "O 72%, Y 28%"}, {"frequency_cm-1": 294, "symmetry": "Bu (⊥ b)", "relative_intensity": 0, "raman_active": false, "kinetic_energy": "Ti 39%, Ni 24%, O 24%"}, {"frequency_cm-1": 300, "symmetry": "Au (∥ b)", "relative_intensity": 51, "raman_active": false, "kinetic_energy": "Ni 39%, O 34%, Ti 19%"}, {"frequency_cm-1": 312, "symmetry": "Bg", "relative_intensity": null, "raman_active": true, "kinetic_energy": "O 94%"}, {"frequency_cm-1": 313, "symmetry": "Ag", "relative_intensity": null, "raman_active": true, "kinetic_energy": "O 91%"}, {"frequency_cm-1": 317, "symmetry": "Au (∥ b)", "relative_intensity": 2, "raman_active": false, "kinetic_energy": "O 73%, Ti 17%"}, {"frequency_cm-1": 340, "symmetry": "Bu (⊥ b)", "relative_intensity": 10, "raman_active": false, "kinetic_energy": "O 52%, Ti 38%"}, {"frequency_cm-1": 340, "symmetry": "Bg", "relative_intensity": null, "raman_active": true, "kinetic_energy": "O 91%"}, {"frequency_cm-1": 349, "symmetry": "Ag", "relative_intensity": null, "raman_active": true, "kinetic_energy": "O 98%"}, {"frequency_cm-1": 351, "symmetry": "Au (∥ b)", "relative_intensity": 24, "raman_active": false, "kinetic_energy": "O 61%, Ti 20%"}, {"frequency_cm-1": 356, "symmetry": "Bu (⊥ b)", "relative_intensity": 36, "raman_active": false, "kinetic_energy": "O 60%, Ti 32%"}, {"frequency_cm-1": 373, "symmetry": "Au (∥ b)", "relative_intensity": 38, "raman_active": false, "kinetic_energy": "Ti 49%, O 48%"}, {"frequency_cm-1": 373, "symmetry": "Bu (⊥ b)", "relative_intensity": 100, "raman_active": false, "kinetic_energy": "O 78%, Ti 17%"}, {"frequency_cm-1": 393, "symmetry": "Au (∥ b)", "relative_intensity": 13, "raman_active": false, "kinetic_energy": "O 57%, Ti 29%"}, {"frequency_cm-1": 402, "symmetry": "Bg", "relative_intensity": null, "raman_active": true, "kinetic_energy": "O 96%"}, {"frequency_cm-1": 405, "symmetry": "Bu (⊥ b)", "relative_intensity": 34, "raman_active": false, "kinetic_energy": "Ti 49%, O 30%, Y 16%"}, {"frequency_cm-1": 414, "symmetry": "Bu (⊥ b)", "relative_intensity": 53, "raman_active": false, "kinetic_energy": "O 76%, Ti 19%"}, {"frequency_cm-1": 425, "symmetry": "Ag", "relative_intensity": null, "raman_active": true, "kinetic_energy": "O 97%"}, {"frequency_cm-1": 448, "symmetry": "Au (∥ b)", "relative_intensity": 55, "raman_active": false, "kinetic_energy": "O 70%, Ti 23%"}, {"frequency_cm-1": 456, "symmetry": "Ag", "relative_intensity": null, "raman_active": true, "kinetic_energy": "O 99%", "motion": "stretches Ni–O"}, {"frequency_cm-1": 471, "symmetry": "Ag", "relative_intensity": null, "raman_active": true, "kinetic_energy": "O 100%"}, {"frequency_cm-1": 477, "symmetry": "Bg", "relative_intensity": null, "raman_active": true, "kinetic_energy": "O 99%", "motion": "stretches Ni–O and Ti–O"}, {"frequency_cm-1": 482, "symmetry": "Au (∥ b)", "relative_intensity": 2, "raman_active": false, "kinetic_energy": "O 95%", "motion": "stretches Ni–O"}, {"frequency_cm-1": 495, "symmetry": "Bu (⊥ b)", "relative_intensity": 4, "raman_active": false, "kinetic_energy": "O 86%", "motion": "stretches Ti–O"}, {"frequency_cm-1": 495, "symmetry": "Ag", "relative_intensity": null, "raman_active": true, "kinetic_energy": "O 100%", "motion": "stretches Ti–O"}, {"frequency_cm-1": 499, "symmetry": "Bg", "relative_intensity": null, "raman_active": true, "kinetic_energy": "O 99%"}, {"frequency_cm-1": 509, "symmetry": "Ag", "relative_intensity": null, "raman_active": true, "kinetic_energy": "O 100%"}, {"frequency_cm-1": 522, "symmetry": "Bu (⊥ b)", "relative_intensity": 0, "raman_active": false, "kinetic_energy": "O 98%"}, {"frequency_cm-1": 523, "symmetry": "Au (∥ b)", "relative_intensity": 8, "raman_active": false, "kinetic_energy": "O 95%", "motion": "stretches Ti–O"}, {"frequency_cm-1": 529, "symmetry": "Bu (⊥ b)", "relative_intensity": 36, "raman_active": false, "kinetic_energy": "O 95%", "motion": "stretches Ti–O and Ni–O"}, {"frequency_cm-1": 532, "symmetry": "Au (∥ b)", "relative_intensity": 4, "raman_active": false, "kinetic_energy": "O 94%", "motion": "stretches Ni–O and Ti–O"}, {"frequency_cm-1": 552, "symmetry": "Bg", "relative_intensity": null, "raman_active": true, "kinetic_energy": "O 100%"}, {"frequency_cm-1": 555, "symmetry": "Bu (⊥ b)", "relative_intensity": 21, "raman_active": false, "kinetic_energy": "O 92%"}, {"frequency_cm-1": 576, "symmetry": "Au (∥ b)", "relative_intensity": 2, "raman_active": false, "kinetic_energy": "O 73%, Ti 25%", "motion": "stretches Ti–O"}, {"frequency_cm-1": 628, "symmetry": "Bg", "relative_intensity": null, "raman_active": true, "kinetic_energy": "O 97%", "motion": "stretches Ni–O and Ti–O"}, {"frequency_cm-1": 690, "symmetry": "Bg", "relative_intensity": null, "raman_active": true, "kinetic_energy": "O 99%", "motion": "stretches Ti–O and Ni–O"}, {"frequency_cm-1": 699, "symmetry": "Ag", "relative_intensity": null, "raman_active": true, "kinetic_energy": "O 100%", "motion": "stretches Ti–O and Ni–O"}]}, "structure": {"cell": {"a": 5.277, "b": 5.607, "c": 9.194, "beta": 124.26}, "sites": [["Y", "4e", 0.2286, 0.0702, 0.7481], ["Ni", "2a", 0, 0, 0], ["Ti", "2d", 0.5, 0, 0.5], ["O", "4e", 0.1441, 0.1868, 0.4451], ["O", "4e", 0.256, 0.7047, 0.4388], ["O", "4e", 0.3707, 0.0422, 0.2562]], "relaxed_in": "r²SCAN+U (U = 2.4 eV on Ni and 1.4 eV on Ti)", "starting_structure": "a calculated one from the Alexandria database"}, "ground_state": {"method": "r²SCAN+U", "program": "dft", "energy_above_hull_meV_per_atom": 0, "magnetic_order": "antiferromagnetic"}, "notes_on_the_results": {"notes": ["The Born charges, as means over directions and each element's atoms, are 3.87 for Y, 2.21 for Ni, 5.48 for Ti and −2.57 for O. A line's dipole needn't follow from the mean Born charges, since their principal values run from −3.75 to −1.75 for O."]}, "run_times": {"this_property": ["r²SCAN+U finite-difference Γ-point phonons with their ground state (40 atoms, 24 k-points, spin-polarised): 31 min on 16 vCPUs (Intel Xeon).", "r²SCAN+U single point with Berry-phase polarisation, 31 runs (40 atoms, 36 k-points, spin-polarised): 30 s to 2.4 min each on 16 vCPUs, summing to 42 min.", "HSE06 single point (40 atoms, 9 k-points, spin-polarised): 87 s on 16 vCPUs (Intel Xeon).", "HSE06 DFPT permittivity and Born charges with their ground state (40 atoms, 9 k-points, further k-points of its own for the field's response, spin-polarised): 12 min on 32 vCPUs (Intel Xeon).", "Together these used 26 vCPU-hours."]}}